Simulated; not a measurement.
{"material": "amorphous Si₄₇Al₃₅Zr₁₈ oxide", "family": "silicate glasses and oxynitrides", "design": {"base": "Si", "second": "Al", "second_percent": 35, "third": "Zr", "third_percent": 18, "fourth": null, "fourth_percent": 0, "nitrogen": 0}, "nominal_atomic_percent": {"Al": 12.39, "O": 64.6, "Si": 16.64, "Zr": 6.37}, "method": "One cell of this glass, which learned potentials quenched from the melt and DFT then relaxed. One cell's values scatter about the glass's. Springs kept the hot anions from pairing. So fast a quench leaves more disorder than a real glass has, and the composition may really crystallise or unmix. VASP then calculated the cells in r²SCAN+rVV10 at one k-point, without spin. A cell counts as relaxed if no force is over 0.15 eV/Å. A learned potential proposes how the ions follow a strain or a field, and directions in which it slides are pinned. That can leave one cell's modulus a fifth too high. The moduli are Voigt's averages, an upper bound. Neighbours are counted within 1.32 times the cation's usual distance to its three nearest anions, and their means are over the cations. The mean bond length averages each kind of bond's median. The formation energy is from the elements' crystals and molecules, whose runs had their own cutoff and k-meshes, with no correction. The electrons' responses are plain r²SCAN's. The spectrum is of independent electrons on a finer mesh, with the empty bands raised by HSE06's shift. Tauc's line is fitted where α is 30,000 to 200,000 per cm, and no gap is given where it ends well below the cells' lowest transitions. The index is at 633 nm, from ε∞ in a finite field, with that spectrum's dispersion.", "check_against_measurements": {"summary": "Against measurements on dense films and bulk glasses of oxides and oxynitrides, this method's mean error, and its root-mean-square error in a change, were: density 1% low and 5% (45 cases); Young's modulus 18% low and 21% (29 cases); index 1% high and 3% (34 cases); dielectric constant κ 3% low and 37% (76 cases); Tauc gap 13% low and 23% (31 cases, and 1 with no value). Over amorphous materials of all sorts, they were 1% high and 2% for 50 bond lengths, and 1% high and 13% for 53 coordination numbers. No formation energy or thermal conductivity was compared.", "properties": {"density": {"bar": "met", "least_change_taken_as_resolved": "12%"}, "Young's modulus": {"bar": "missed, with an error in a change of 21% (23% among films), against a bar of 11% and 64% for predicting no change", "least_change_taken_as_resolved": "26%"}, "refractive index": {"bar": "missed, with an error in a change of 4.1% among films, against a bar of 3.5% and 19% for predicting no change", "least_change_taken_as_resolved": "7%"}, "dielectric constant κ": {"bar": "missed, with an error in a change of 37% (45% among films), against a bar of 15% and 90% for predicting no change", "least_change_taken_as_resolved": "45%"}, "Tauc gap": {"bar": "missed, with an error in a change of 23%, against a bar of 9% and 39% for predicting no change", "least_change_taken_as_resolved": "26%"}, "mean bond length": {"bar": "missed, with an error in a change of 2.7% among films, against a bar of 2% and 22% for predicting no change", "least_change_taken_as_resolved": "4%"}, "mean coordination number": {"bar": "missed, with an error in a change of 13% (15% among films), against a bar of 10% and 69% for predicting no change", "least_change_taken_as_resolved": "17%"}}}, "atoms_in_the_cell": {"Al": 12, "O": 64, "Si": 16, "Zr": 7}, "density_g_per_cm3": 3.295, "youngs_modulus_gpa": 98.793, "mean_coordination": 4.543, "mean_bond_length_angstrom": 1.815, "formation_energy_ev_per_atom": -3.138, "static_dielectric_constant": 7.876, "refractive_index": 1.711, "tauc_gap_ev": 5.651, "bulk_modulus_gpa": 70.081, "shear_modulus_gpa": 39.047, "electronic_dielectric_constant": 2.874, "hse06_gap_between_levels_at_gamma_ev": 5.428, "failures": [], "structure_from_the_learned_potential": {"cubic_cell_side_angstrom": 10.726, "positions_angstrom": {"Al": [[5.445, 2.86, 9.288], [8.424, 5.908, 0.809], [3.709, 5.807, 0.6], [0.221, 3.532, 8.597], [0.21, 7.652, 0.732], [1.913, 6.211, 2.759], [3.077, 1.64, 9.425], [8.664, 2.894, 1.614], [7.852, 3.351, 4.66], [3.708, 2.868, 1.498], [6.046, 1.197, 5.769], [0.643, 4.786, 0.291]], "O": [[2.015, 5.535, 1.054], [6.376, 1.304, 1.489], [7.98, 10.349, 2.653], [7.914, 2.299, 3.204], [1.428, 2.257, 9.147], [4.092, 2.723, 8.131], [10.304, 2.658, 2.183], [6.276, 6.335, 8.446], [1.005, 5.197, 9.335], [7.733, 2.032, 5.962], [9.492, 2.606, 8.102], [9.633, 8.705, 0.992], [1.443, 10.55, 2.313], [10.426, 1.418, 5.943], [7.862, 4.317, 1.125], [8.615, 0.268, 7.596], [4.994, 2.569, 5.684], [10.43, 3.426, 10.436], [2.384, 0.798, 0.181], [10.163, 8.271, 3.977], [10.172, 6.035, 0.699], [4.175, 2.702, 10.519], [6.841, 4.675, 3.933], [2.074, 6.951, 4.407], [7.173, 8.922, 7.982], [2.48, 1.906, 6.393], [3.794, 0.116, 8.775], [6.353, 1.334, 9.569], [1.689, 10.559, 5.244], [1.541, 9.71, 7.881], [7.677, 7.166, 10.469], [7.19, 10.03, 10.635], [4.371, 4.469, 1.859], [7.73, 6.73, 2.216], [3.776, 9.583, 1.234], [0.116, 10.506, 9.998], [8.741, 5.292, 7.726], [1.356, 2.286, 4.088], [5.783, 8.221, 2.354], [0.408, 4.31, 7.023], [8.927, 9.012, 5.996], [7.792, 6.955, 5.004], [0.981, 4.775, 3.26], [8.7, 1.549, 0.421], [1.274, 7.751, 2.087], [9.181, 4.215, 5.272], [3.386, 4.575, 6.258], [9.801, 8.739, 8.416], [3.865, 8.419, 6.566], [6.731, 3.862, 8.84], [5.376, 0.045, 6.872], [6.084, 0.61, 4.16], [3.409, 9.059, 3.685], [5.198, 6.424, 4.581], [3.749, 1.338, 2.328], [3.322, 6.336, 9.696], [3.748, 6.906, 2.143], [10.166, 6.572, 5.956], [1.867, 2.999, 1.503], [5.492, 6.079, 0.334], [1.049, 7.873, 9.812], [1.951, 6.812, 7.455], [5.274, 8.374, 9.774], [6.561, 4.923, 6.404]], "Si": [[7.036, 0.88, 2.947], [7.24, 0.899, 0.161], [1.901, 6.523, 9.004], [1.232, 1.405, 5.416], [9.275, 7.67, 5.176], [0.47, 9.305, 8.983], [2.891, 0.18, 1.618], [6.63, 5.848, 5.097], [4.193, 8.525, 2.401], [9.849, 5.066, 6.474], [3.738, 3.044, 6.544], [8.622, 9.377, 7.516], [6.152, 7.04, 9.88], [7.151, 5.086, 7.916], [0.94, 3.237, 2.865], [9.121, 1.641, 6.916]], "Zr": [[0.409, 1.523, 0.173], [1.317, 9.044, 3.701], [5.826, 5.964, 2.474], [5.786, 10.043, 8.844], [3.229, 6.582, 5.945], [7.801, 8.741, 1.496], [3.212, 10.18, 6.86]]}}, "structure_relaxed_by_dft": {"cubic_cell_side_angstrom": 10.707, "positions_angstrom": {"Al": [[5.448, 2.859, 9.275], [8.398, 5.899, 0.808], [3.696, 5.76, 0.588], [0.218, 3.527, 8.586], [0.201, 7.671, 0.724], [1.911, 6.199, 2.741], [3.078, 1.643, 9.401], [8.666, 2.9, 1.595], [7.849, 3.351, 4.649], [3.73, 2.826, 1.509], [6.027, 1.209, 5.756], [0.605, 4.817, 0.265]], "O": [[2.004, 5.484, 1.044], [6.376, 1.335, 1.469], [7.964, 10.347, 2.648], [7.918, 2.31, 3.193], [1.431, 2.269, 9.151], [4.094, 2.736, 8.117], [10.293, 2.675, 2.191], [6.268, 6.328, 8.424], [0.957, 5.216, 9.292], [7.711, 2.042, 5.956], [9.459, 2.615, 8.103], [9.61, 8.72, 0.989], [1.436, 10.526, 2.294], [10.392, 1.403, 5.956], [7.83, 4.308, 1.111], [8.573, 0.267, 7.602], [4.962, 2.571, 5.652], [10.407, 3.429, 10.434], [2.412, 0.793, 0.172], [10.114, 8.247, 3.937], [10.14, 6.055, 0.707], [4.182, 2.694, 10.504], [6.826, 4.667, 3.932], [2.051, 6.97, 4.385], [7.144, 8.884, 7.96], [2.467, 1.896, 6.402], [3.787, 0.124, 8.748], [6.358, 1.334, 9.537], [1.674, 10.533, 5.233], [1.531, 9.694, 7.842], [7.655, 7.157, 10.456], [7.169, 10.007, 10.624], [4.379, 4.434, 1.865], [7.724, 6.704, 2.224], [3.754, 9.524, 1.215], [0.142, 10.493, 9.991], [8.749, 5.294, 7.715], [1.353, 2.266, 4.098], [5.769, 8.183, 2.361], [0.424, 4.275, 6.998], [8.923, 9.003, 5.985], [7.766, 6.945, 5.015], [1.014, 4.763, 3.277], [8.707, 1.54, 0.42], [1.285, 7.742, 2.062], [9.173, 4.226, 5.246], [3.363, 4.577, 6.241], [9.775, 8.726, 8.413], [3.873, 8.406, 6.554], [6.741, 3.865, 8.856], [5.367, 0.052, 6.851], [6.067, 0.639, 4.144], [3.403, 9.049, 3.679], [5.172, 6.401, 4.595], [3.783, 1.289, 2.331], [3.308, 6.292, 9.666], [3.73, 6.864, 2.149], [10.162, 6.572, 5.946], [1.896, 2.935, 1.537], [5.476, 6.061, 0.334], [1.052, 7.868, 9.789], [1.946, 6.827, 7.419], [5.247, 8.363, 9.765], [6.562, 4.891, 6.404]], "Si": [[7.024, 0.904, 2.934], [7.243, 0.898, 0.148], [1.889, 6.522, 8.966], [1.215, 1.397, 5.428], [9.252, 7.655, 5.165], [0.474, 9.297, 8.963], [2.897, 0.158, 1.607], [6.609, 5.834, 5.109], [4.179, 8.487, 2.398], [9.855, 5.058, 6.456], [3.719, 3.045, 6.535], [8.593, 9.354, 7.508], [6.13, 7.033, 9.861], [7.158, 5.077, 7.915], [0.959, 3.224, 2.875], [9.084, 1.64, 6.924]], "Zr": [[0.434, 1.523, 0.204], [1.299, 9.02, 3.7], [5.813, 5.928, 2.47], [5.771, 10.027, 8.827], [3.233, 6.586, 5.907], [7.784, 8.723, 1.511], [3.208, 10.17, 6.833]]}}, "run_times": ["melt and quench on the learned potential PET-MAD-S 1.6 (with VASP's single points, to correct its pressure), 6 runs (96 to 99 atoms): 3,388 to 10,844 s each on 4 vCPUs (AMD EPYC, Intel Xeon).", "r²SCAN+rVV10 relaxation in VASP, 6 runs (96 to 99 atoms): 220 to 508 s each on 16 vCPUs (AMD EPYC).", "r²SCAN response to a field in VASP, 4 runs (96 to 99 atoms): 1,284 to 1,546 s each on 16 vCPUs (AMD EPYC).", "r²SCAN response to a field in VASP (again, by damped steps, as the Born charges had missed their sum rule) (99 atoms): 1,383 s on 16 vCPUs (Intel Xeon).", "r²SCAN+rVV10 force constants in VASP, 4 runs (96 to 99 atoms): 355 to 694 s each on 16 vCPUs (Intel Xeon).", "r²SCAN+rVV10 elastic constants in VASP, 6 runs (96 to 99 atoms): 525 to 1,029 s each on 16 vCPUs (AMD EPYC, Intel Xeon).", "HSE06 levels in VASP, 4 runs (96 to 99 atoms): 134 to 406 s each on 16 vCPUs (AMD EPYC).", "r²SCAN optical spectrum in VASP, 4 runs (96 to 99 atoms): 478 to 665 s each on 16 vCPUs (AMD EPYC, Intel Xeon)."]}